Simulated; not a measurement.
{"material": "amorphous Sn₇₈Al₂₂ oxide", "family": "amorphous oxide semiconductors", "design": {"base": "Sn", "second": "Al", "second_percent": 22, "third": null, "third_percent": 0, "fourth": null, "fourth_percent": 0}, "nominal_atomic_percent": {"Al": 7.61, "O": 65.4, "Sn": 26.99}, "method": "One cell of this glass, which learned potentials quenched from the melt and DFT then relaxed. One cell's values scatter about the glass's. Springs kept the hot anions from pairing. So fast a quench leaves more disorder than a real glass has, and the composition may really crystallise or unmix. VASP then calculated the cells in r²SCAN+rVV10 at one k-point, without spin. A cell counts as relaxed if no force is over 0.15 eV/Å. A learned potential proposes how the ions follow a strain or a field, and directions in which it slides are pinned. That can leave one cell's modulus a fifth too high. The moduli are Voigt's averages, an upper bound. Neighbours are counted within 1.32 times the cation's usual distance to its three nearest anions, and their means are over the cations. The mean bond length averages each kind of bond's median. The formation energy is from the elements' crystals and molecules, whose runs had their own cutoff and k-meshes, with no correction. The electrons' responses are plain r²SCAN's. The spectrum is of independent electrons on a finer mesh, with the empty bands raised by HSE06's shift. Tauc's line is fitted where α is 30,000 to 200,000 per cm, and no gap is given where it ends well below the cells' lowest transitions. The index is at 633 nm, from ε∞ in a finite field, with that spectrum's dispersion.", "check_against_measurements": {"summary": "Against measurements on dense films and bulk glasses of oxides and oxynitrides, this method's mean error, and its root-mean-square error in a change, were: density 1% low and 5% (45 cases); Young's modulus 18% low and 21% (29 cases); index 1% high and 3% (34 cases); dielectric constant κ 3% low and 37% (76 cases); Tauc gap 13% low and 23% (31 cases, and 1 with no value). Over amorphous materials of all sorts, they were 1% high and 2% for 50 bond lengths, and 1% high and 13% for 53 coordination numbers. No formation energy or thermal conductivity was compared.", "properties": {"density": {"bar": "met", "least_change_taken_as_resolved": "12%"}, "Young's modulus": {"bar": "missed, with an error in a change of 21% (23% among films), against a bar of 11% and 64% for predicting no change", "least_change_taken_as_resolved": "26%"}, "refractive index": {"bar": "missed, with an error in a change of 4.1% among films, against a bar of 3.5% and 19% for predicting no change", "least_change_taken_as_resolved": "7%"}, "dielectric constant κ": {"bar": "missed, with an error in a change of 37% (45% among films), against a bar of 15% and 90% for predicting no change", "least_change_taken_as_resolved": "57%"}, "mean bond length": {"bar": "missed, with an error in a change of 2.7% among films, against a bar of 2% and 22% for predicting no change", "least_change_taken_as_resolved": "4%"}, "mean coordination number": {"bar": "missed, with an error in a change of 13% (15% among films), against a bar of 10% and 69% for predicting no change", "least_change_taken_as_resolved": "17%"}}}, "atoms_in_the_cell": {"Al": 8, "O": 68, "Sn": 28}, "density_g_per_cm3": 6.028, "youngs_modulus_gpa": 113.592, "mean_coordination": 5.528, "mean_bond_length_angstrom": 2.016, "formation_energy_ev_per_atom": -2.017, "bulk_modulus_gpa": 115.297, "shear_modulus_gpa": 42.519, "failures": [], "structure_from_the_learned_potential": {"cubic_cell_side_angstrom": 10.86, "positions_angstrom": {"Al": [[0.946, 0.696, 5.422], [6.712, 0.792, 3.465], [7.327, 7.236, 8.383], [4.541, 5.018, 10.262], [10.413, 7.74, 6.165], [1.539, 3.584, 4.07], [7.441, 8.998, 5.361], [0.04, 3.856, 6.26]], "O": [[3.368, 6.581, 4.399], [1.266, 6.374, 10.271], [7.639, 5.513, 7.93], [6.492, 5.33, 4.735], [0.602, 0.058, 8.716], [0.801, 7.498, 4.917], [10.138, 3.366, 1.537], [9.047, 0.619, 8.047], [10.166, 8.51, 10.418], [8.953, 3.664, 6.195], [6.76, 10.185, 6.519], [3.254, 3.743, 3.453], [10.064, 6.052, 1.472], [10.082, 8.347, 2.513], [1.044, 9.964, 4.076], [3.239, 0.881, 2.045], [4.473, 10.779, 7.591], [9.098, 0.304, 10.544], [4.652, 2.195, 0.154], [10.123, 6.002, 6.515], [7.282, 7.384, 6.412], [9.269, 8.755, 5.34], [8.866, 2.939, 9.246], [10.661, 0.3, 2.178], [6.08, 8.221, 4.382], [1.787, 4.157, 5.769], [6.358, 1.97, 8.042], [0.304, 2.013, 6.566], [0.637, 2.435, 10.259], [5.694, 2.287, 2.853], [3.047, 0.472, 10.149], [8.913, 6.089, 4.058], [2.239, 3.981, 0.699], [10.628, 8.145, 7.852], [6.193, 10.726, 9.993], [7.163, 1.764, 5.047], [7.465, 2.104, 0.444], [3.547, 4.105, 9.105], [0.336, 4.088, 8.007], [7.928, 8.921, 8.636], [2.32, 7.075, 1.831], [3.963, 6.63, 10.035], [1.51, 9.476, 0.619], [7.43, 7.825, 1.934], [4.532, 5.535, 6.988], [2.526, 2.029, 8.108], [10.641, 3.474, 4.429], [1.95, 10.293, 6.305], [4.342, 9.024, 0.71], [6.159, 4.285, 10.094], [4.568, 4.729, 1.144], [7.714, 6.716, 10.146], [2.802, 8.772, 8.978], [10.065, 0.577, 4.955], [5.605, 7.781, 8.421], [9.917, 5.328, 9.919], [1.227, 5.088, 3.048], [2.002, 6.265, 7.468], [1.915, 1.739, 4.303], [7.727, 10.145, 3.934], [5.083, 0.426, 4.544], [3.964, 8.205, 6.326], [4.334, 2.621, 5.862], [8.367, 1.582, 2.893], [7.48, 4.623, 1.669], [5.957, 10.594, 2.068], [5.195, 6.669, 2.574], [3.427, 9.29, 3.312]], "Sn": [[1.768, 10.415, 2.259], [0.328, 6.126, 8.498], [10.797, 6.587, 3.259], [3.227, 3.796, 7.107], [2.704, 2.516, 10.177], [9.72, 9.961, 3.648], [8.975, 7.574, 0.688], [3.921, 1.884, 3.797], [5.106, 6.701, 5.39], [8.185, 5.51, 5.972], [9.038, 2.276, 4.695], [4.657, 0.201, 0.528], [2.565, 7.925, 0.053], [10.651, 2.026, 8.498], [2.517, 8.617, 4.951], [7.145, 6.077, 2.906], [3.651, 7.139, 8.081], [0.386, 4.627, 0.494], [7.615, 1.33, 9.417], [9.432, 1.609, 1.167], [5.73, 1.183, 6.358], [6.038, 3.312, 1.176], [2.555, 10.719, 8.246], [6.009, 9.699, 8.303], [5.293, 8.715, 2.523], [9.794, 9.775, 8.98], [3.333, 5.56, 2.561], [8.039, 4.705, 9.719]]}}, "structure_relaxed_by_dft": {"cubic_cell_side_angstrom": 10.843, "positions_angstrom": {"Al": [[0.946, 0.698, 5.407], [6.707, 0.794, 3.456], [7.318, 7.226, 8.386], [4.527, 5.011, 10.253], [10.394, 7.702, 6.144], [1.518, 3.582, 4.047], [7.434, 8.978, 5.346], [0.02, 3.899, 6.242]], "O": [[3.363, 6.573, 4.398], [1.284, 6.349, 10.27], [7.659, 5.512, 7.934], [6.472, 5.302, 4.719], [0.603, 0.053, 8.692], [0.8, 7.472, 4.902], [10.126, 3.358, 1.563], [9.04, 0.613, 8.037], [10.186, 8.455, 10.372], [8.922, 3.652, 6.201], [6.745, 10.168, 6.491], [3.249, 3.757, 3.467], [10.016, 6.046, 1.46], [10.063, 8.341, 2.498], [1.041, 9.941, 4.066], [3.24, 0.905, 2.038], [4.467, 10.768, 7.583], [9.069, 0.259, 10.552], [4.661, 2.187, 0.139], [10.123, 5.952, 6.479], [7.259, 7.364, 6.403], [9.254, 8.725, 5.321], [8.857, 2.935, 9.216], [10.657, 0.31, 2.169], [6.082, 8.193, 4.37], [1.767, 4.169, 5.736], [6.352, 1.955, 8.031], [0.282, 2.029, 6.528], [0.614, 2.414, 10.254], [5.692, 2.293, 2.851], [3.034, 0.46, 10.143], [8.89, 6.081, 4.049], [2.222, 3.937, 0.725], [10.63, 8.102, 7.827], [6.193, 10.704, 9.982], [7.155, 1.759, 5.044], [7.473, 2.119, 0.437], [3.532, 4.092, 9.106], [0.379, 4.081, 7.992], [7.936, 8.904, 8.61], [2.291, 7.074, 1.847], [3.96, 6.627, 10.032], [1.488, 9.466, 0.628], [7.402, 7.837, 1.927], [4.544, 5.525, 6.99], [2.48, 2.028, 8.102], [10.602, 3.493, 4.414], [1.948, 10.284, 6.29], [4.333, 9.007, 0.708], [6.143, 4.287, 10.073], [4.547, 4.71, 1.15], [7.713, 6.716, 10.141], [2.775, 8.755, 8.959], [10.05, 0.567, 4.945], [5.6, 7.782, 8.416], [9.915, 5.289, 9.898], [1.211, 5.074, 3.012], [2.033, 6.2, 7.478], [1.901, 1.743, 4.28], [7.707, 10.118, 3.916], [5.072, 0.434, 4.531], [3.952, 8.199, 6.321], [4.298, 2.625, 5.877], [8.362, 1.569, 2.887], [7.466, 4.627, 1.654], [5.961, 10.588, 2.057], [5.181, 6.659, 2.555], [3.438, 9.276, 3.31]], "Sn": [[1.777, 10.417, 2.257], [0.339, 6.113, 8.5], [10.767, 6.573, 3.242], [3.175, 3.824, 7.108], [2.69, 2.5, 10.178], [9.7, 9.95, 3.631], [8.96, 7.597, 0.692], [3.917, 1.906, 3.796], [5.1, 6.69, 5.391], [8.156, 5.49, 5.965], [9.028, 2.268, 4.697], [4.659, 0.199, 0.519], [2.55, 7.918, 0.063], [10.651, 2.031, 8.467], [2.512, 8.603, 4.939], [7.127, 6.077, 2.897], [3.655, 7.136, 8.079], [0.384, 4.619, 0.516], [7.616, 1.327, 9.403], [9.432, 1.606, 1.155], [5.708, 1.191, 6.345], [6.029, 3.307, 1.171], [2.554, 10.705, 8.232], [6.019, 9.697, 8.279], [5.301, 8.709, 2.512], [9.794, 9.759, 8.971], [3.326, 5.561, 2.559], [8.03, 4.696, 9.728]]}}, "run_times": ["melt and quench on the learned potential PET-MAD-S 1.6, 6 runs (101 to 104 atoms): 5,962 to 11,098 s each on 4 vCPUs (AMD EPYC).", "r²SCAN+rVV10 relaxation in VASP, 6 runs (101 to 104 atoms): 336 to 3,031 s each on 16 vCPUs (AMD EPYC, Intel Xeon).", "r²SCAN response to a field in VASP, 4 runs (101 to 104 atoms): 1,099 to 1,752 s each on 16 vCPUs (AMD EPYC, Intel Xeon).", "r²SCAN+rVV10 force constants in VASP, 4 runs (101 to 104 atoms): 688 to 1,071 s each on 16 vCPUs (AMD EPYC, Intel Xeon).", "r²SCAN+rVV10 elastic constants in VASP, 6 runs (101 to 104 atoms): 899 to 1,753 s each on 16 vCPUs (AMD EPYC, Intel Xeon).", "HSE06 levels in VASP, 4 runs (101 to 104 atoms): 199 to 370 s each on 16 vCPUs (AMD EPYC, Intel Xeon).", "r²SCAN optical spectrum in VASP, 4 runs (101 to 104 atoms): 1,218 to 3,673 s each on 16 vCPUs (AMD EPYC, Intel Xeon).", "r²SCAN response to a field in VASP (again, by damped steps, as the Born charges had missed their sum rule) (104 atoms): 4,516 s on 16 vCPUs (AMD EPYC)."]}